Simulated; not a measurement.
{"material": "ZnS with Cd on 41.7% of the cation sites, stress-free", "wanted": "its permittivity, stiffness and piezoelectric constants", "series": ["ZnS with 20 X on cation sites, in a cell of 48 formula units, stress-free: the element X changes", "ZnS with n Cd on cation sites, in a cell of 48 formula units, stress-free: the number n changes"], "method": "Plane-wave PAW DFT in our DFT code, at 0 K, in a neutral periodic cell of 48 formula units, Zn28Cd20S48, with a smooth cutoff centred at 570 eV (510 in HSE06). Structures were searched with the learned potential PET-MAD, and relaxed on the forces of r²SCAN+rVV10. The cations are in one fixed quasi-random arrangement. The cell's a and c are relaxed, and it keeps its hexagonal shape. Values in r²SCAN, PBEsol, LDA and HSE06 are each relaxed again in that functional, on its own lattice. Gaps are between the last filled and the first empty level on four k-points that include Γ, after a search for lower electronic states. Optical permittivities and Born charges are by perturbation theory, on k-points that our DFT code refines. The ions' harmonic response, the stiffness and the Berry phases are by finite differences on a shifted 2×2×2 k-mesh, and in HSE06 on those four points.", "definitions": "Permittivities are relative and at fixed strain, stiffnesses are at fixed field, and piezoelectric constants are the proper ones. All are those of one domain, with no part from moving walls, hopping defects or a change of phase. Axis 3 is c, from a cation to the anion that it bonds along c, and the tensors are averaged about it. d33f = e33/C33 and e31f = e31 − e33·C13/C33 are a clamped film's, kt² = e33²/(e33² + ε₀·ε33·C33), and the sound speed is the longitudinal one at open circuit. The effective polar frequency is that at which one vibration with all the Born charges' strength would give the ions' part of the permittivity. The shifts are means along axis 3, for a field or a strain along it, and linearity is tested only there. Coordinations are Hoppe's effective ones.", "known_errors": ["Mean errors of r²SCAN+rVV10 against measurements at room temperature, with marks that were set beforehand: undoped wurtzites' stiffness, 5% on 15 values (mark 10%); undoped wurtzites' piezoelectric constants, 17% on 6 values (mark 20%); undoped wurtzites' static permittivity, 8% on 5 values (mark 15%); d33 in wurtzite alloys other than AlScN, 57% on 4 values (mark 30%), which misses; their gain in d33, 37% on 6 changes with doping (mark 50%); wurtzites' optical permittivity, 12% on 11 values (mark 10%) and 37% on 5 changes with doping (mark 50%), which misses.", "Most alloys' measured values are films' or resonators', and laboratories differ by up to about half, so that error may not all be the method's. Strained films, GaN's piezoelectric constants and hosts other than AlN, GaN and ZnO weren't checked against measurements.", "Against denser k-meshes, in three alloys, the semilocal permittivities, stiffnesses and e33 moved by 0.2% at most, and the shears' e by under 2%.", "In 8 polar cells VASP, along our DFT code's patterns of shifts, differed on average by 12.6% in the ions' part of ε33, 1.2% in e33 and 0.3% in C33.", "In 12 nitride alloys, the standard deviation between two or three quasi-random arrangements was 0 to 8% in e33, 1 to 12% in d33f and 0 to 5% in ε33."], "phases": {"wurtzite": {"static_permittivity_33": {"r²SCAN+rVV10": 9.03, "r²SCAN": 9.17, "PBEsol": 9.7, "LDA": 9.49, "HSE06": 8.96}, "static_permittivity_11": {"r²SCAN+rVV10": 8.53, "r²SCAN": 8.65, "PBEsol": 9.14, "LDA": 8.96, "HSE06": 8.43}, "optical_permittivity_33": {"r²SCAN+rVV10": 5.56, "r²SCAN": 5.5, "PBEsol": 6.25, "LDA": 6.37, "HSE06": 5.2}, "optical_permittivity_11": {"r²SCAN+rVV10": 5.45, "r²SCAN": 5.39, "PBEsol": 6.12, "LDA": 6.24, "HSE06": 5.1}, "e33_C_per_m2": {"r²SCAN+rVV10": 0.35, "r²SCAN": 0.3, "PBEsol": 0.29, "LDA": 0.32, "HSE06": 0.27}, "e31_C_per_m2": {"r²SCAN+rVV10": -0.22, "r²SCAN": -0.2, "PBEsol": -0.2, "LDA": -0.21, "HSE06": -0.17}, "e15_C_per_m2": {"r²SCAN+rVV10": -0.18, "r²SCAN": -0.15, "PBEsol": -0.14, "LDA": -0.15, "HSE06": -0.13}, "d33_pm_per_V": {"r²SCAN+rVV10": 5.1, "r²SCAN": 4.4, "PBEsol": 4.3, "LDA": 4.3, "HSE06": 3.8}, "d31_pm_per_V": {"r²SCAN+rVV10": -2.9, "r²SCAN": -2.5, "PBEsol": -2.5, "LDA": -2.5, "HSE06": -2.2}, "d15_pm_per_V": {"r²SCAN+rVV10": -8.5, "r²SCAN": -7.0, "PBEsol": -6.5, "LDA": -6.6, "HSE06": -5.8}, "d33f_pm_per_V": {"r²SCAN+rVV10": 2.84, "r²SCAN": 2.49, "PBEsol": 2.39, "LDA": 2.37, "HSE06": 2.26}, "e31f_C_per_m2": {"r²SCAN+rVV10": -0.36, "r²SCAN": -0.31, "PBEsol": -0.31, "LDA": -0.34, "HSE06": -0.27}, "thickness_coupling_kt2_percent": {"r²SCAN+rVV10": 1.2, "r²SCAN": 0.9, "PBEsol": 0.8, "LDA": 0.9, "HSE06": 0.8}, "C33_GPa": {"r²SCAN+rVV10": 124, "r²SCAN": 122, "PBEsol": 122, "LDA": 134, "HSE06": 118}, "C11_GPa": {"r²SCAN+rVV10": 106, "r²SCAN": 104, "PBEsol": 105, "LDA": 114, "HSE06": 103}, "C12_GPa": {"r²SCAN+rVV10": 58, "r²SCAN": 55, "PBEsol": 55, "LDA": 61, "HSE06": 52}, "C13_GPa": {"r²SCAN+rVV10": 49, "r²SCAN": 46, "PBEsol": 46, "LDA": 52, "HSE06": 43}, "C44_GPa": {"r²SCAN+rVV10": 21, "r²SCAN": 22, "PBEsol": 22, "LDA": 23, "HSE06": 23}, "sound_speed_along_c_km_per_s": {"r²SCAN+rVV10": 5.29, "r²SCAN": 5.25, "PBEsol": 5.2, "LDA": 5.36, "HSE06": 5.21}, "gap_eV": {"r²SCAN+rVV10": 2.12, "r²SCAN": 2.14, "PBEsol": 1.57, "LDA": 1.55, "HSE06": 2.72}, "lattice_constants_A": {"r²SCAN+rVV10": [3.933, 6.439], "r²SCAN": [3.951, 6.464], "PBEsol": [3.92, 6.417], "LDA": [3.874, 6.35], "HSE06": [3.971, 6.484]}, "what_explains_them_in_r²SCAN+rVV10": {"c_over_a": 1.637, "mean_u": 0.3746, "least_and_most_buckling_of_a_column_A": [0.69, 0.9], "volume_per_cation_site_A3": 43.12, "density_g_per_cm3": 4.507, "by_element": {"Zn": {"coordination": 4.0, "bond_A": 2.343, "bader_charge_e": 0.98, "born_charge_11_33_e": [1.98, 2.07], "shift_against_S_pm_per_MV_per_cm": 0.35, "shift_against_S_pm_per_percent_of_strain": 0.93}, "Cd": {"coordination": 4.0, "bond_A": 2.514, "bader_charge_e": 0.93, "born_charge_11_33_e": [2.07, 2.17], "shift_against_S_pm_per_MV_per_cm": 0.45, "shift_against_S_pm_per_percent_of_strain": 1.85}, "S": {"coordination": 3.9, "bond_A": 2.399, "bader_charge_e": -0.96, "born_charge_11_33_e": [-2.02, -2.11]}}, "effective_polar_frequency_11_33_per_cm": [257, 254], "ions'_part_of_the_permittivity_33": {"linear": 3.46, "between fields of ±1 MV/cm": 3.46}, "with_the_ions_clamped": {"e33_C_per_m2": -0.69, "C33_GPa": 163}, "ions'_part_of_e33_C_per_m2": {"linear": 1.05, "between strains of ±0.5%": 1.05}}}}, "changes": {"from": "ZnS, stress-free", "the wurtzite phase's static permittivity along c": {"r²SCAN+rVV10": 0.4, "r²SCAN": 0.41, "PBEsol": 0.5, "LDA": 0.5, "HSE06": 0.35, "methods_agree_on_the_sign": "yes"}, "the wurtzite phase's e33, in C/m²": {"r²SCAN+rVV10": 0.14, "r²SCAN": 0.14, "PBEsol": 0.12, "LDA": 0.13, "HSE06": 0.11, "methods_agree_on_the_sign": "yes"}, "the wurtzite phase's d33 with its plane clamped, in pm/V": {"r²SCAN+rVV10": 1.49, "r²SCAN": 1.43, "PBEsol": 1.26, "LDA": 1.2, "HSE06": 1.18, "methods_agree_on_the_sign": "yes"}, "the wurtzite phase's thickness coupling kt², in %": {"r²SCAN+rVV10": 0.8, "r²SCAN": 0.7, "PBEsol": 0.6, "LDA": 0.6, "HSE06": 0.6, "methods_agree_on_the_sign": "yes"}, "the wurtzite phase's C33, in GPa": {"r²SCAN+rVV10": -31, "r²SCAN": -30, "PBEsol": -28, "LDA": -30, "HSE06": -25, "methods_agree_on_the_sign": "yes"}}, "r²SCAN+rVV10_structure_of_the_wurtzite_phase": {"cell_A": [[11.798, 0.0, 0.0], [0.0, 13.623, 0.0], [0.0, 0.0, 12.878]], "fractional_positions": {"Zn": "0.9967 0.0057 0.9959; 0.1624 0.2437 0.9956; 0.9932 0.0033 0.5025; 0.1582 0.2492 0.5035; 0.9955 0.1657 0.7498; 0.1569 0.4122 0.7476; 0.9986 0.6719 0.2589; 0.1615 0.9224 0.2500; 0.9929 0.4977 0.5074; 0.9939 0.6667 0.7433; 0.1588 0.9197 0.7496; 0.3313 0.1674 0.2550; 0.5045 0.4126 0.2542; 0.5064 0.2493 0.4963; 0.5055 0.7499 0.9957; 0.5037 0.9213 0.2511; 0.5061 0.9157 0.7492; 0.8334 0.2498 0.9879; 0.6747 0.0005 0.5027; 0.8346 0.2493 0.5092; 0.6727 0.1627 0.7429; 0.8331 0.4167 0.7472; 0.6668 0.4997 0.9965; 0.8376 0.9149 0.2563; 0.6747 0.4980 0.5035; 0.8345 0.7498 0.5025; 0.6744 0.6679 0.7515; 0.8368 0.9176 0.7425", "Cd": "0.9990 0.1622 0.2501; 0.1632 0.4113 0.2526; 0.9947 0.4938 0.9959; 0.1587 0.7578 0.0026; 0.1580 0.7557 0.4988; 0.3349 0.9980 0.0068; 0.5043 0.2507 0.0045; 0.3338 0.0064 0.4963; 0.3306 0.1626 0.7443; 0.5055 0.4141 0.7428; 0.3297 0.4962 0.0022; 0.3359 0.6720 0.2466; 0.3340 0.4918 0.4974; 0.5100 0.7543 0.5033; 0.3305 0.6698 0.7527; 0.6727 0.9983 0.9983; 0.6724 0.1654 0.2549; 0.8325 0.4196 0.2535; 0.8344 0.7516 0.9993; 0.6657 0.6671 0.2487", "S": "0.9964 0.9905 0.1788; 0.1744 0.2414 0.1775; 0.9949 0.1666 0.4462; 0.1497 0.4108 0.4470; 0.9985 0.0036 0.6845; 0.1531 0.2505 0.6845; 0.9976 0.1675 0.9334; 0.1640 0.4025 0.9294; 0.0012 0.5147 0.1895; 0.1557 0.7587 0.1987; 0.9881 0.6583 0.4395; 0.1526 0.9290 0.4307; 0.9967 0.5005 0.6896; 0.1527 0.7570 0.6942; 0.9999 0.6630 0.9226; 0.1560 0.9284 0.9302; 0.3336 0.0011 0.2037; 0.4929 0.2500 0.1993; 0.3307 0.1843 0.4376; 0.5172 0.4123 0.4371; 0.3334 0.9837 0.6916; 0.5109 0.2401 0.6772; 0.3272 0.1702 0.9387; 0.5085 0.4213 0.9364; 0.3435 0.4940 0.1979; 0.5029 0.7654 0.1776; 0.3347 0.6689 0.4422; 0.5138 0.9261 0.4319; 0.3201 0.4932 0.6932; 0.5131 0.7521 0.6974; 0.3386 0.6732 0.9485; 0.5022 0.9090 0.9301; 0.6730 0.9905 0.1933; 0.8352 0.2523 0.1695; 0.6735 0.1653 0.4501; 0.8340 0.4111 0.4490; 0.6698 0.9978 0.6860; 0.8343 0.2509 0.6904; 0.6746 0.1687 0.9248; 0.8201 0.4113 0.9288; 0.6564 0.4953 0.1780; 0.8429 0.7552 0.1944; 0.6797 0.6591 0.4433; 0.8352 0.9149 0.4403; 0.6790 0.5074 0.6841; 0.8334 0.7528 0.6856; 0.6617 0.6613 0.9343; 0.8461 0.9208 0.9231"}}, "run_times": ["one phase's search with PET-MAD, and its r²SCAN+rVV10 relaxations in our DFT code, 2 runs (96 atoms): 143 to 272 s each on 8 vCPUs (AMD EPYC).", "r²SCAN+rVV10 relaxations and responses to fields and strains, for 1 phase, in our DFT code (96 atoms): 6,161 s on 16 vCPUs (AMD EPYC).", "the phases relaxed again in r²SCAN, in our DFT code, with steps from PET-MAD (96 atoms): 71 s on 8 vCPUs (Intel Xeon).", "r²SCAN relaxations and responses to fields and strains, for 1 phase, in our DFT code (96 atoms): 5,295 s on 16 vCPUs (AMD EPYC).", "the phases relaxed again in PBEsol, in our DFT code, with steps from PET-MAD (96 atoms): 55 s on 8 vCPUs (AMD EPYC).", "PBEsol relaxations and responses to fields and strains, for 1 phase, in our DFT code (96 atoms): 4,568 s on 16 vCPUs (AMD EPYC).", "the phases relaxed again in LDA, in our DFT code, with steps from PET-MAD (96 atoms): 116 s on 8 vCPUs (AMD EPYC).", "LDA relaxations and responses to fields and strains, for 1 phase, in our DFT code (96 atoms): 4,575 s on 16 vCPUs (Intel Xeon).", "HSE06 relaxations and responses to fields and strains, for 1 phase, in our DFT code (96 atoms): 384 s on one H100."]}